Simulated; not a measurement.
{"formula": "RbSbS3", "space_group": "P2_1", "property": "refractive index and optical absorption", "method": {"name": "r²SCAN+rVV10 by independent particles, moved to HSE06's gap, without excitons, local fields, phonons or spin–orbit coupling", "program": "dft", "known_error": "In our tests on 54 crystals with direct gaps over 1.2 eV, it missed the refractive index measured below the gap by 3% on average, while Abbe numbers were about a quarter too high, and absorption near the edge was often only half the measured."}, "notes": ["If p, d or f levels of Sb form a band edge, spin–orbit coupling mixes them, which can brighten a weak or forbidden transition, though not one that parity forbids, and can shrink the spread between polarisations.", "The onsets share the error of HSE06's gap. In our tests on 150 semiconductors to which it gave 1 to 4 eV, HSE06 missed the measured gap by 0.3 eV on average, and was up to about 1 eV too narrow in ionic ones.", "Coordinates of k are in the reciprocal axes of the conventional cell.", "The remaining notes are on the crystal's structure and ground state.", "The gap in r²SCAN+rVV10 is typically 20 to 30% too narrow, by our tests."], "structure": {"cell": {"a": 4.766, "b": 7.685, "c": 8.094, "beta": 98.46}, "sites": [["Rb", "2a", 0.0471, 0, 0.1868], ["Sb", "2a", 0.2724, 0.0265, 0.7506], ["S", "2a", 0.1064, 0.362, 0.4384], ["S", "2a", 0.4028, 0.558, 0.4694], ["S", "2a", 0.4917, 0.8069, 0.9207]], "relaxed_in": "r²SCAN+rVV10", "starting_structure": "a calculated one from the Alexandria database"}, "values": {"refractive_index_at_long_wavelengths": 2.34, "electronic_permittivity": 5.5, "refractive_index_at_589_nm": 2.56, "refractive_index_at_589_nm_by_polarisation": {"along b": 2.41, "at 24° from c": 2.52, "at 32° from a": 2.73}, "birefringence_at_long_wavelengths": 0.214, "birefringence_at_589_nm": 0.318, "abbe_number": null, "onset_of_direct_absorption_at_1_per_μm_eV": 2.68, "onset_above_band_gap_eV": 0.18, "onset_of_direct_absorption_at_10_per_μm_eV": 3.08, "direct_absorption_at_589_nm_per_μm": 0, "efficiency_of_an_ideal_solar_cell_0.5_μm_thick_by_direct_absorption_percent": 8.6}, "ground_state": {"method": "r²SCAN+rVV10", "program": "dft", "energy_above_hull_meV_per_atom": 40, "magnetic_order": "none"}, "notes_on_the_results": {"notes": ["Every transition is moved up by 0.59 eV, which makes the least direct gap 2.54 eV, as in HSE06. The band gap in HSE06 is 2.49 eV, and without phonons nothing is absorbed between the two.", "The transition across r²SCAN+rVV10's least direct gap, at the zone-boundary point k = (0.5, 0, 0), is weak: its Kane energy 2|p|²/m is 0.01 eV, as a mean over polarisations. The first transition at that point whose mean Kane energy is 1 eV or more lies 0.85 eV higher.", "Some polarisation reaches 1 per μm at 2.66 eV, and at 2.86 eV all of them do, a spread of 0.20 eV. The first polarisation lies at 26° from c and the last at 16° from a, 88° apart.", "Up to 10 eV, the mean ε₂, smoothed by 0.1 eV, has peaks of 5.7 at 3.4 eV, 5.9 at 4.7 eV and 6.3 at 8.1 eV.", "The mean index rises by 0.2493 from 656 to 486 nm, for an Abbe number of 6.3, which doesn't count, since the crystal absorbs at or near those wavelengths.", "Sunlight (AM1.5G) offers 6.3 mA/cm² above the band gap of 2.49 eV, of which a film 500 nm thick on a mirror, with no reflection at its front, absorbs 4.3. With only the radiative loss of a perfect absorber with that gap, a film's efficiency would be 8.6%.", "Spin–orbit coupling, which is left out, narrows the band gap by 0.05 eV, but hardly changes the least direct one."]}, "run_times": {"this_property": ["HSE06 single point with band energies (10 atoms, 45 k-points, bands at 9 k-points): 41 s on 16 vCPUs (AMD EPYC).", "r²SCAN+rVV10 single point with independent-particle optics (10 atoms, 60 k-points, 30-point k-mesh for the optics, 94 bands, k·p interpolation between the k-points): 58 s on 4 vCPUs (Intel Xeon).", "r²SCAN+rVV10 single point with independent-particle optics (10 atoms, 60 k-points, 1 k-point for the optics, 20 empty bands): 45 s on 4 vCPUs (Intel Xeon).", "Together these used 18 vCPU-minutes."]}}